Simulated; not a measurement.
{"formula": "Sc2CrVO6", "space_group": "R3", "property": "effective masses", "method": {"name": "r²SCAN+U without spin–orbit coupling or phonons, as the bare bands' conductivity masses, averaged over each edge's carriers at 300 K", "program": "The DFT code and BoltzTraP2 26.3.1"}, "notes": ["A carrier's mass is the harmonic mean over directions.", "The distance to the next band is the least at one k-point, among the states within 0.1 eV of the edge.", "The moments are held in their order, which a real crystal may have lost at 300 K. Another order, even of nearly the same energy, can halve or double a heavy mass.", "Values are capped at 50 mₑ. A heavier mass is only rough, and the interpolation's noise can make it far too light.", "These masses can depend strongly on the U, and with the same U two codes differed by a quarter in one of our tests. Real carriers in such a crystal may hop as small polarons, which are left out.", "The remaining notes are on the crystal's structure and ground state.", "In our tests on oxides, the gap in r²SCAN with a U missed measured ones by 0.5 eV on average, and was about as often too wide as too narrow.", "r²SCAN+U can choose the wrong magnetic order, or give one to a crystal that really has none."], "caution": "Some of these results are doubtful; see the notes after them.", "values": {"electron_mass_mₑ": "over 50", "electron_masses_by_direction_mₑ": {"in the ab plane": "over 50", "along c": "over 50"}, "electron_density_of_states_mass_mₑ": 29, "effective_density_of_conduction_states_at_300_K_per_cm3": 3.9e+21, "distance_to_the_next_conduction_band_of_its_spin_eV": 0.64, "hole_mass_mₑ": 33, "hole_masses_by_direction_mₑ": {"in the ab plane": 25, "along c": "over 50"}, "hole_density_of_states_mass_mₑ": 24, "effective_density_of_valence_states_at_300_K_per_cm3": 3e+21, "distance_to_the_next_valence_band_of_its_spin_eV": 0.0}, "structure": {"cell": {"a": 5.179, "c": 13.836}, "sites": [["Sc", "3a", 0, 0, 0], ["Sc", "3a", 0, 0, 0.4997], ["Cr", "3a", 0, 0, 0.7069], ["V", "3a", 0, 0, 0.2096], ["O", "9b", 0.0454, 0.6911, 0.7779], ["O", "9b", 0.0473, 0.3572, 0.2791]], "relaxed_in": "r²SCAN+U (U = 1 eV on Cr and 1 eV on V)", "starting_structure": "a calculated one from the Alexandria database"}, "ground_state": {"method": "r²SCAN+U", "program": "dft", "energy_above_hull_meV_per_atom": 36, "magnetic_order": "antiferromagnetic"}, "notes_on_the_results": {"notes": ["Electrons: 56 mₑ in the ab plane and 260 along c, with a harmonic mean of 76. Their density-of-states mass, with all bands and valleys, is 28.8 mₑ. At the edge's own wavevector, the next band of its spin lies 0.64 eV higher. Among the states within 0.1 eV of the edge, that vertical distance is no smaller.", "Holes: 25.2 mₑ in the ab plane and 83 along c, with a harmonic mean of 32.8. Their density-of-states mass, with all bands and valleys, is 24.4 mₑ. At the edge's own wavevector, the next band of its spin lies 0.18 eV lower. Among the states within 0.1 eV of the edge, that vertical distance falls to zero.", "The gap of these bands, 1.64 eV, is well under HSE06's, 3.18, but HSE06 can overstate the gaps of such compounds, so either may be the nearer.", "The magnetic cell is twice as large as the crystal's primitive cell. That folds the bands, so the next band can be the same one, brought from another wavevector."], "on_the_method": {"known_error": "We have no test on magnets or on bands as narrow as its electrons' and holes', whose masses depend strongly on the functional and the U, and whose real carriers often hop as small polarons."}}, "run_times": {"this_property": ["r²SCAN+U single point with band energies, 5 runs (20 atoms, 196 k-points, spin-polarised): from 19 s (bands at 2 k-points) to 2.7 min (bands at 320 k-points) on 16 vCPUs, summing to 5.2 min.", "BoltzTraP2, band interpolation and Boltzmann transport (20 atoms, 6 bands, 66 irreducible k-points): 5 s on 4 vCPUs (AMD EPYC).", "Together these used 83 vCPU-minutes."]}}